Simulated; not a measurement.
{"formula": "AgZn4Ga3", "space_group": "C2/m", "property": "Bader charges", "method": {"name": "r²SCAN, with Bader's analysis of the density", "program": "our DFT code", "known_error": "In our tests on over 100 crystals, our DFT code's and VASP's mean charges of an element differed by 0.01 e in the median, and by about 0.3 e at most, in perchlorates, where our DFT code's match a calculation with all the electrons."}, "notes": ["Sites are numbered by element in the order of the structure's list, and are given only where an element's atoms differ by 0.05 e or more.", "A Bader charge is not an oxidation state: in a salt it's usually smaller, and in an alloy it also counts how the atoms share the space.", "Our own script averages the atoms' charges, and gives any maximum of the density on a bond between two like atoms of a non-metal or metalloid to those atoms.", "Electrons between the atoms, as in an electride, count as an atom's unless the density has a maximum there."], "values": {"mean_charges_e": {"Ag": -0.31, "Zn": 0.07, "Ga": 0.01}, "charges_of_unlike_sites_e": {"Zn1": 0.09, "Zn2": 0.04, "Ga1": 0.07, "Ga2": -0.02}, "mean_basin_volumes_Å3": {"Ag": 18.7, "Zn": 14.9, "Ga": 16.8}}, "structure": {"cell": {"a": 16.045, "b": 3.937, "c": 4.08, "beta": 92.87}, "sites": [["Ag", "2a", 0, 0, 0], ["Zn", "4i", 0.1284, 0, 0.6255], ["Zn", "4i", 0.2538, 0, 0.273], ["Ga", "2d", 0, 0.5, 0.5], ["Ga", "4i", 0.3702, 0, 0.8743]], "relaxed_in": "r²SCAN", "starting_structure": "a calculated one from the Alexandria database"}, "ground_state": {"method": "r²SCAN", "program": "our DFT code", "energy_above_hull_meV_per_atom": 98, "magnetic_order": "none"}, "run_times": {"this_property": ["Our DFT code, r²SCAN single point with Bader charges (8 atoms, 800 k-points): 16 s on 16 vCPUs (AMD EPYC)."]}}